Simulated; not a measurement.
{"material": "amorphous Ta₁O₂.₁₄N₀.₂₄ on InAlAs₂", "family": "amorphous insulators on silicon, germanium and other cubic channels", "design": {"channel": "InAlAs2", "host": "Ta", "guest": "Ta", "share": 0.5, "nitrogen": 0.1}, "what": "band alignment of amorphous Ta₁O₂.₁₄N₀.₂₄ and InAlAs₂(001), as the mean of 10 stacks", "method": "A stack is periodic, with two abrupt interfaces on InAlAs₂(001), and has no native oxide, interlayer, hydrogen or fixed charge. Both of the channel's faces end in Al and In. The insulator has just enough extra anions to take the electrons of the faces' cut bonds. The channel is an unstrained, ordered cell of eight atoms, and not a random alloy. The insulator was melted and quenched between the faces by the learned potential PET-MAD, with every mass set to 25 u, under restraints that keep the channel whole, its back bonds free of anions, the anions apart and the film unpolarised. Then r²SCAN relaxed it for up to about eight steps at one k-point, with the channel's inner planes held, and lined up the two sides by the potentials at their atoms. The insulator's edges are medians over 6 cells of the glass alone, which PET-MAD quenched and r²SCAN relaxed. They are from PBE0 with 1/ε∞ of exact exchange, in one snapshot of PET-MAD's zero-point and 300 K vibrations. The channel's edges are HSE06's at r²SCAN's lattice, with the valence edge raised as spin–orbit coupling raises r²SCAN's. The code is our DFT code, but for the channel's lattice and spin–orbit shift and the glass's ε∞, which are VASP's. The optical permittivity is from r²SCAN in VASP.", "check_against_measurements": {"summary": "This method failed its check, against internal photoemission from one group on 12 channels and photoemission from seven groups on silicon. Between channels, a change in the insulator's conduction edge over the channel's valence edge was 0.68 eV off (root mean square), where 0.5 was allowed and predicting no change gives 0.70. A change of insulator was 0.69 eV off for electrons, against 0.64, and 0.87 for holes, against 0.92. Without silica, both were about twice as far off as predicting no change. Against internal photoemission, the conduction edges of insulators other than silica lay 0.5 eV too low on silicon, on average, and 0.5 eV too high on germanium. Barriers for holes were 0.7 eV too high on average, and Al₂O₃'s and HfO₂'s on silicon 0.9 to 2.3 eV too high. Nine of the alloy channels weren't compared, SiGe among them. The channel's gap, which the barrier for electrons subtracts, is unchecked, as are the density, the permittivity and the bonds.", "properties": {}}, "caveats": ["The potential feels no long-range field, and it sets where the ions near the interface end up, and so the interface's dipole. Melting eight pairs again in r²SCAN moved their mean barriers by up to 0.7 eV, and the standard errors leave that out.", "A stack has a gap if r²SCAN gives it over 0.3 eV at its one k-point. The others are averaged in, and the mean is unsound if they are the majority.", "By our own rule, a cell is partly crystallised if its cations' strongest Bragg peak is over half a perfect crystal's. Glassy ones have 0.15 to 0.4 of it, and some lie between.", "The hybrid's gaps of these glasses can miss those of real films by about 2 eV either way. Silica's is 9.9 eV against a measured 8.9 (Afanas'ev and Stesmans, 2000)."], "percent_of_stacks_with_a_gap": 100.0, "channel_gap_ev": 1.361, "values": {"electron_barrier_ev": 0.76, "hole_barrier_ev": 2.661, "insulator_gap_ev": 4.782, "density_g_cm3": 7.272, "optical_permittivity": 4.329}, "standard_errors_of_sampling": {"electron_barrier_ev": 0.089, "hole_barrier_ev": 0.115, "insulator_gap_ev": 0.091, "density_g_cm3": 0.101, "optical_permittivity": 0.048}, "standard_deviation_between_stacks_ev": 0.222, "with_the_glass_edges_from": {"r2scan": {"electron_barrier_ev": 0.117, "hole_barrier_ev": 1.84}, "hse06": {"electron_barrier_ev": 0.482, "hole_barrier_ev": 2.345}, "dielectric_dependent_pbe0_at_rest": {"electron_barrier_ev": 0.801, "hole_barrier_ev": 2.647}}, "partly_crystallised_but_counted_with_the_rest": {"stacks": "0 of 10", "cells_of_the_glass": "0 of 6"}, "definitions": "The barrier for holes is the channel's valence edge less the insulator's, and that for electrons is the insulator's conduction edge less the channel's. By our own rule, the glass's valence edge passes over one filled level for every 20 anions, which in oxides usually puts it 0.2 to 0.7 eV under the highest, and with nitrogen can put it further. Its conduction edge passes over up to as many empty levels that are spread over fewer than ten atoms.", "run_times": ["r²SCAN and HSE06 on the channel's crystal in our DFT code (8 atoms): 322 s on 16 vCPUs (Intel Xeon).", "melt, quench and vibrations of the glass with PET-MAD, 6 runs (98 atoms): 808 to 2,066 s each on 4 vCPUs (AMD EPYC, Intel Xeon).", "r²SCAN relaxation of the glass in our DFT code, 6 runs (98 atoms): 106 to 384 s each on 16 vCPUs (AMD EPYC).", "levels of the glass in our DFT code, once with HSE06 and twice with dielectric-dependent PBE0, 6 runs (98 atoms): 179 to 394 s each on 16 vCPUs (AMD EPYC).", "melt and quench of the insulator on the channel with PET-MAD, 10 runs (238 atoms): 476 to 2,633 s each on 16 vCPUs (AMD EPYC, Intel Xeon).", "r²SCAN relaxation of the stack in our DFT code, 10 runs (238 atoms): 309 to 693 s each on 16 vCPUs (AMD EPYC, Intel Xeon)."]}